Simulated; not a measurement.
{"formula": "Y3Ru2Ga3", "space_group": "Cmcm", "property": "orbital make-up of the electronic states", "method": {"name": "r²SCAN, with Löwdin's projections of the states", "program": "our DFT code", "known_error": "In our tests on 61 crystals, our DFT code and VASP agreed within 0.05 eV on a centre and 1 point on a share nine times in ten, but another choice of orbitals often changes a share by 10 to 60% of itself, and typically moves a centre by 0.1 eV, or by 0.3 for an early metal's d and 0.7 for a metal's p."}, "notes": ["Our DFT code projects the states on free atoms' orbitals, made orthogonal by Löwdin's method, and our own script averages over energy, so counts and shares are approximate.", "A shell's centre is the mean energy of the middle 80% of its filled states, over all its element's atoms, and its marks are the means around their 10% and 90% points. Its count includes its share of the bonds, so a formally empty shell has one too.", "Energies are from the Fermi level, and states are counted down to −12 eV, or −17 for Y 4d, Ga 4s and Ga 4p. A shell may have gaps between its marks, so its centre is a mean and needn't be a level. Weight in a distant band can pull a mark far out, and the centre too.", "Densities of states are of both spins, and are converged to about 5%, except beside narrow peaks and in dips. Those at the Fermi level are averaged over about 0.1 eV, so beside a steep edge they take in its tail.", "The rest of the states lies in shells that aren't named, such as most elements' outer s, or in no orbital, as between the atoms. Most metals' empty p shells aren't projected on, so their neighbours' counts and shares take in part of that weight.", "The d shell of Y is wide enough to take in part of the neighbours' states, so its weight in the filled states and at the Fermi level can be too high."], "values": {"filled_shells": {"Y 4d": {"electrons_per_atom": 2.0, "centre_eV": -2.07, "lower_mark_eV": -5.9, "upper_mark_eV": -0.3}, "Ru 4d": {"electrons_per_atom": 7.5, "centre_eV": -1.95, "lower_mark_eV": -3.7, "upper_mark_eV": -0.7}, "Ga 4s": {"electrons_per_atom": 1.1, "centre_eV": -6.69, "lower_mark_eV": -8.2, "upper_mark_eV": -3.5}, "Ga 4p": {"electrons_per_atom": 2.3, "centre_eV": -2.39, "lower_mark_eV": -4.7, "upper_mark_eV": -0.5}}, "states_at_the_fermi_level_per_eV_per_atom": 0.54, "mean_states_per_eV_per_atom_in_ranges_from_the_fermi_level": {"−1.5 to 0 eV": 0.87, "−0.3 to 0 eV": 0.63, "0 to 0.3 eV": 0.44, "0 to 1.5 eV": 0.71}, "shares_at_the_fermi_level_percent": {"Y 4d": 39, "Ru 4d": 27, "Ga 4p": 26, "Ga 4s": 2, "the rest": 7}, "states_at_the_fermi_level_per_eV_per_atom_of_its_element": {"Y 4d": 0.56, "Ru 4d": 0.58, "Ga 4s": 0.023, "Ga 4p": 0.38}}, "structure": {"cell": {"a": 4.441, "b": 10.079, "c": 14.469}, "sites": [["Y", "4c", 0, 0.1149, 0.25], ["Y", "8f", 0, 0.4102, 0.1074], ["Ru", "8f", 0, 0.2845, 0.5839], ["Ga", "4c", 0, 0.8077, 0.25], ["Ga", "8f", 0, 0.1153, 0.045]], "relaxed_in": "r²SCAN", "starting_structure": "a calculated one from the Alexandria database"}, "ground_state": {"method": "r²SCAN", "program": "our DFT code", "energy_above_hull_meV_per_atom": 0, "magnetic_order": "none"}, "notes_on_the_results": {"notes": ["Within 1.5 eV of the Fermi level the density of states, per eV and atom and averaged over about 0.1 eV, is highest (1.20) at −1.15 eV. It stays above half of that from −2.88 to −0.08 eV, which reaches beyond those 1.5 eV. Within 1.5 eV of the Fermi level it is lowest (0.43) at +0.25 eV."]}, "run_times": {"this_property": ["Our DFT code, r²SCAN single point with density of states (16 atoms, 243 k-points, 1,280-point k-mesh for the density of states): 52 s on 16 vCPUs (AMD EPYC)."]}}